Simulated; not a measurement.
{"film": "fluorosilicate glass (SiOF) with 7% F", "guest": "Cr", "charge": "+1", "method": "Plane-wave PAW DFT in our DFT code, at Γ, in fixed periodic cells with one added atom of the guest. Many starts were proposed by a learned potential, and r²SCAN found every structure here, with a cutoff of 330 eV, coarse grids and a held total spin. Energies are single points at those structures, with a free spin and the program's search for lower electronic states, in r²SCAN, r²SCAN+rVV10 and PBEsol at 570 eV, and in HSE06 and DD-PBE0 at 510 eV. (The cutoffs are smooth, and the program's warnings quote their upper ends, 10% higher.) Another method may prefer another site, spin or path than r²SCAN's. DD-PBE0 is PBE0 with 1/ε∞ of exact exchange, here 0.48. A full shell with a wide gap was tested for a magnetic state only in r²SCAN. There is no spin–orbit coupling, and no thermal or zero-point term. A cell's highest filled and lowest empty Kohn–Sham levels are given where they lie at the guest, shifted for its images, which can put them outside the gap.", "cells": "The film is modelled by 5 periodic cells, with no surface, which were chosen from 12 for a low energy and a wide gap. Each was built from chosen groups, with no dangling bond, by Wooten, Winer and Weaire's bond switching on our own rough springs, at a chosen 2.1 g/cm³, so its chemistry is assumed, and a deposited film has more defects. The learned potential PET-MAD-S 1.6 then relaxed each, with or without a brief anneal, and kept whichever of 50 or more local disturbances lowered it, and r²SCAN+rVV10 relaxed it to zero stress. This record uses 3 of them.", "check_against_measurements": "This film and charge haven't been checked. In the method's main check, which it missed, singly charged ions' barriers in SiO₂ and As₂Se₃ were about a quarter too low. Six looser comparisons were from 56% too low to 31% too high, and four disputed or doubtful measurements were missed by factors of 2 to 9.", "known_errors": "Cells' barriers scatter by a median 21% of their mean. A missed chain leaves a barrier too high, and a missed site too low. Searched twice as hard from another seed, 11 barriers under 2.8 eV moved by a mean of 7% (37% at worst). Higher ones are usually too high: 11 moved by a mean of 12% (39% at worst), mostly downwards. The RPA, at r²SCAN's structures, differed from 113 full shells' barriers by a mean of 4%, and VASP's r²SCAN from 14 barriers by 1%. In cells four times as large, 9 barriers at charge +1 moved by a mean of 1.4%, and 3 other saddles weren't found again. Real films have rarer and deeper traps, and other defects, than a few small cells do.", "film_alone": {"atoms_in_a_cell": {"Si": 36, "F": 8, "O": 68}, "density_g_per_cm3": 2.2, "r²SCAN_permittivity_at_Γ_as_a_median_of_three_cells": {"static": 3.58, "optical": 2.07}, "gap_at_Γ_eV": {"r²SCAN": 6.57, "r²SCAN+rVV10": 6.45, "PBEsol": 5.86, "HSE06": 7.68, "DD-PBE0": 10.86}}, "definitions": "A cell's barrier is the highest top on the lowest chain of hops found that takes the guest from its lowest site to a site at least 10 Å away, and counts from the lowest site. The search, in r²SCAN, pulled the guest from the low sites in many directions, ran elastic bands between some of them, converged the saddles that mattered, and relaxed to both sides of each. The other methods were run only at the first site and r²SCAN's one or two highest tops, so they can miss their own highest. It's that atom's own barrier, with no field and no other defect. The charge is the whole cell's, and the barrier has no correction for its images. The film's strain energy is that of its atoms as they stand, with the guest taken away, over the untouched film. Its lasting change compares the last site with the first, each emptied and relaxed. Two of the film's atoms count as bonded up to 0.33 Å over their covalent radii's sum, unless both are Si, Ge, B or P and they share two or more N, O or C neighbours. A bond is listed as broken or made only if their distance also changes by over 0.5 Å, and a metal's contacts with metals, Si or Ge aren't listed.", "this_charge's_mean_energy_over_the_stablest_at_mid-gap_eV": {"r²SCAN": 0.0, "HSE06": 0.0}, "mean_barrier_eV": {"r²SCAN": 0.53, "r²SCAN+rVV10": 0.53, "PBEsol": 0.54, "HSE06": 0.5, "DD-PBE0": 0.47}, "methods_spread_percent_of_r²SCAN's": 13, "methods_agree_on_the_cells'_order": true, "rates": {"about": "log₁₀ of the rate a second of such a move, from each method's mean barrier, with an assumed prefactor of 10¹³ a second, no field, and the film and the charge unchanged. An error of 0.2 eV is 1.5 powers of ten at 400 °C.", "100 °C": {"r²SCAN": 5.8, "r²SCAN+rVV10": 5.8, "PBEsol": 5.7, "HSE06": 6.2, "DD-PBE0": 6.7, "r²SCAN's_slowest_and_fastest_cells": [5.1, 6.5]}, "400 °C": {"r²SCAN": 9.0, "r²SCAN+rVV10": 9.0, "PBEsol": 9.0, "HSE06": 9.3, "DD-PBE0": 9.5, "r²SCAN's_slowest_and_fastest_cells": [8.6, 9.4]}}, "by_cell": {"cell 1": {"search": "191 pulls and 20 bands met 58 sites and 15 converged saddles, in 5,228 force calls, of which the last 3,622 gained little or nothing.", "barrier_eV": {"r²SCAN": 0.58, "r²SCAN+rVV10": 0.58, "PBEsol": 0.55, "HSE06": 0.54, "DD-PBE0": 0.54}, "r²SCAN": {"lowest_site": {"film's_bonds_changed": "none", "neighbours_Å": "O 2.20, O 2.29, O 2.49", "guest's_Bader_charge_e": 0.94, "cell's_moment_μB": 5.0, "guest's_Hirshfeld_moment_μB": 4.64, "highest_filled_level": {"over_the_film's_valence_edge_eV": 2.83, "share_on_the_guest": 0.85}, "lowest_empty_level": {"over_the_film's_valence_edge_eV": 5.05, "share_on_the_guest": 0.42}, "film's_strain_energy_eV": 0.51, "atoms_within_3.6_Å_of_the_guest_xyz": "O -0.87 -0.20 -2.01; O 0.79 -0.10 2.15; O 2.41 -0.52 0.30; F 0.50 -2.55 -0.48; Si 2.26 -0.79 1.89; O -2.22 -1.85 1.34; O 1.05 1.35 -2.78; Si -2.18 -1.23 -2.10; O -3.17 -0.83 -0.91; Si -0.22 0.58 -3.34; Si 0.38 0.86 3.44; Si -3.39 -0.91 0.71; O -1.07 1.45 3.11"}, "highest_top": {"distance_from_the_lowest_site_Å": 5.4, "film's_bonds_changed_since_then": "none", "neighbours_Å": "O 2.47, O 2.53, O 2.57", "guest's_Bader_charge_e": 0.93, "cell's_moment_μB": 5.0, "guest's_Hirshfeld_moment_μB": 4.65, "highest_filled_level": {"over_the_film's_valence_edge_eV": 2.92, "share_on_the_guest": 0.9}, "lowest_empty_level": {"over_the_film's_valence_edge_eV": 4.64, "share_on_the_guest": 0.45}, "film's_strain_energy_eV": 0.51, "atoms_within_3.6_Å_of_the_guest_xyz": "O -0.39 0.23 2.43; O 2.23 0.72 -0.94; O -0.10 -0.23 -2.56; O 1.33 -1.53 1.79; O 0.23 2.15 -1.77; O -2.76 0.73 -0.28; Si -0.02 -1.37 2.69; Si 1.72 2.26 -1.16; Si -0.56 1.31 -2.92; O -1.12 -2.34 2.07; O -2.85 -1.79 0.22; O 1.71 2.95 0.28"}, "hops": [{"top_eV": 0.36, "neighbours_at_the_top_Å": "O 2.20, O 2.21, F 2.38", "next_site_eV": 0.27, "neighbours_there_Å": "O 2.04, O 2.06", "guest_moves_Å": 1.9, "film's_largest_move_Å": 0.4}, {"top_eV": 0.51, "neighbours_at_the_top_Å": "O 2.13, O 2.15, O 2.38, O 2.46", "next_site_eV": 0.13, "neighbours_there_Å": "O 2.21, O 2.23, O 2.38", "guest_moves_Å": 3.0, "film's_largest_move_Å": 0.2}, {"top_eV": 0.58, "neighbours_at_the_top_Å": "O 2.47, O 2.53, O 2.57", "next_site_eV": 0.14, "neighbours_there_Å": "O 2.04, O 2.05", "guest_moves_Å": 3.5, "film's_largest_move_Å": 0.3, "lesser_sites_passed": 1}, {"top_eV": 0.48, "neighbours_at_the_top_Å": "O 2.10, O 2.40, F 2.42", "next_site_eV": 0.37, "neighbours_there_Å": "O 2.24, O 2.31", "guest_moves_Å": 2.4, "film's_largest_move_Å": 0.4, "lesser_sites_passed": 1}, {"top_eV": 0.5, "neighbours_at_the_top_Å": "O 2.15, F 2.33", "next_site_eV": 0.15, "neighbours_there_Å": "F 2.05, O 2.07", "guest_moves_Å": 2.0, "film's_largest_move_Å": 0.3}], "film's_bonds_changed_at_the_end": "none", "lasting_change_in_the_film_eV": 0.0}}, "cell 2": {"search": "140 pulls and 19 bands met 50 sites and 13 converged saddles, in 3,638 force calls, until nothing was left to try.", "barrier_eV": {"r²SCAN": 0.48, "r²SCAN+rVV10": 0.49, "PBEsol": 0.51, "HSE06": 0.47, "DD-PBE0": 0.46}, "r²SCAN": {"lowest_site": {"film's_bonds_changed": "none", "neighbours_Å": "O 2.16, O 2.21, O 2.45", "guest's_Bader_charge_e": 0.92, "cell's_moment_μB": 5.0, "guest's_Hirshfeld_moment_μB": 4.64, "highest_filled_level": {"over_the_film's_valence_edge_eV": 2.98, "share_on_the_guest": 0.85}, "lowest_empty_level": {"over_the_film's_valence_edge_eV": 5.18, "share_on_the_guest": 0.39}, "film's_strain_energy_eV": 0.5, "atoms_within_3.6_Å_of_the_guest_xyz": "O 1.91 0.11 1.00; O -2.13 -0.30 -0.51; O -1.03 -2.03 0.90; F 0.14 -0.13 2.76; F 1.64 -1.92 -1.30; Si -2.52 -1.55 0.48; Si 1.70 0.10 2.65; O -1.55 1.05 -2.59; Si 3.34 0.30 0.17; Si -2.82 0.56 -1.74; O 3.01 0.87 -1.29"}, "highest_top": {"distance_from_the_lowest_site_Å": 9.7, "film's_bonds_changed_since_then": "none", "neighbours_Å": "O 2.24, O 2.44", "guest's_Bader_charge_e": 0.94, "cell's_moment_μB": 5.0, "guest's_Hirshfeld_moment_μB": 4.72, "highest_filled_level": {"over_the_film's_valence_edge_eV": 2.84, "share_on_the_guest": 0.89}, "lowest_empty_level": {"over_the_film's_valence_edge_eV": 4.35, "share_on_the_guest": 0.54}, "film's_strain_energy_eV": 0.44, "atoms_within_3.6_Å_of_the_guest_xyz": "O 0.93 2.04 -0.01; O 1.73 -1.07 -1.35; F -1.33 -2.52 -0.29; O -0.32 -1.01 -2.89; O 3.08 0.54 0.11; F -1.98 -0.64 2.42; O -0.09 -2.65 1.85; O -1.41 2.79 0.87; Si 2.55 1.98 -0.40; Si 0.14 3.22 0.85; Si 3.20 -0.90 -0.63; Si 1.12 -1.74 -2.70; O 1.14 -0.82 3.17"}, "hops": [{"top_eV": 0.48, "neighbours_at_the_top_Å": "O 2.07, F 2.16, O 2.55", "next_site_eV": 0.21, "neighbours_there_Å": "O 2.15, O 2.16", "guest_moves_Å": 3.7, "film's_largest_move_Å": 0.4, "lesser_sites_passed": 2}, {"top_eV": 0.44, "neighbours_at_the_top_Å": "O 2.37, O 2.40", "next_site_eV": 0.21, "neighbours_there_Å": "O 2.13, O 2.17", "guest_moves_Å": 2.2, "film's_largest_move_Å": 0.3}, {"top_eV": 0.29, "neighbours_at_the_top_Å": "O 2.11, O 2.27, O 2.43", "next_site_eV": 0.08, "neighbours_there_Å": "O 2.06, O 2.06", "guest_moves_Å": 1.4, "film's_largest_move_Å": 0.3}, {"top_eV": 0.41, "neighbours_at_the_top_Å": "O 2.09, O 2.16, O 2.39, O 2.51", "next_site_eV": 0.22, "neighbours_there_Å": "O 2.13, O 2.19", "guest_moves_Å": 2.8, "film's_largest_move_Å": 0.3, "lesser_sites_passed": 1}, {"top_eV": 0.48, "neighbours_at_the_top_Å": "O 2.24, O 2.44", "next_site_eV": 0.16, "neighbours_there_Å": "O 2.13, O 2.16, O 2.59", "guest_moves_Å": 2.9, "film's_largest_move_Å": 0.3}], "film's_bonds_changed_at_the_end": "none", "lasting_change_in_the_film_eV": 0.0}}, "cell 3": {"search": "201 pulls and 10 bands met 68 sites and 27 converged saddles, in 5,775 force calls, of which the last 3,678 gained little or nothing.", "barrier_eV": {"r²SCAN": 0.51, "r²SCAN+rVV10": 0.52, "PBEsol": 0.55, "HSE06": 0.49, "DD-PBE0": 0.4}, "r²SCAN": {"lowest_site": {"film's_bonds_changed": "none", "neighbours_Å": "O 2.12, O 2.12, F 2.55, O 2.60", "guest's_Bader_charge_e": 0.93, "cell's_moment_μB": 5.0, "guest's_Hirshfeld_moment_μB": 4.57, "highest_filled_level": {"over_the_film's_valence_edge_eV": 2.81, "share_on_the_guest": 0.82}, "film's_strain_energy_eV": 0.48, "atoms_within_3.6_Å_of_the_guest_xyz": "O -0.68 1.72 -1.05; O 1.14 -1.28 1.25; F -2.31 -0.60 0.88; O 1.09 2.23 0.79; Si 0.20 2.94 -0.35; Si 0.93 -2.83 0.68; Si 1.74 -0.46 2.57; O 1.37 -2.75 -0.86; O -0.64 -3.14 0.81; O 0.45 0.16 3.30; O -1.41 0.25 -3.02; Si -1.27 1.79 -2.62; O 0.51 -1.59 -3.08; O 2.70 0.77 2.13"}, "highest_top": {"distance_from_the_lowest_site_Å": 9.6, "film's_bonds_changed_since_then": "none", "neighbours_Å": "F 2.10, O 2.27, O 2.31, F 2.49", "guest's_Bader_charge_e": 0.95, "cell's_moment_μB": 5.0, "guest's_Hirshfeld_moment_μB": 4.56, "highest_filled_level": {"over_the_film's_valence_edge_eV": 3.47, "share_on_the_guest": 0.85}, "film's_strain_energy_eV": 0.57, "atoms_within_3.6_Å_of_the_guest_xyz": "F -1.04 1.42 1.14; O 0.13 -0.98 -2.05; O 1.77 1.46 -0.19; F 1.93 -1.54 -0.37; O -2.22 -1.20 -1.09; O 1.78 0.45 2.24; Si 1.29 -2.09 -1.72; Si -1.45 -1.10 -2.48; Si 2.38 1.64 1.33; F 0.30 -3.08 1.13; Si -2.63 1.40 1.45; O -3.18 -0.04 1.02; Si 2.27 1.76 -1.73; O 1.01 2.13 -2.68"}, "hops": [{"top_eV": 0.34, "neighbours_at_the_top_Å": "F 2.15, O 2.35, O 2.42", "next_site_eV": 0.23, "neighbours_there_Å": "F 2.06, O 2.12, O 2.54", "guest_moves_Å": 2.2, "film's_largest_move_Å": 0.5}, {"top_eV": 0.3, "neighbours_at_the_top_Å": "F 2.19, O 2.22, F 2.32, O 2.37", "next_site_eV": 0.08, "neighbours_there_Å": "F 2.06, O 2.12, F 2.50, O 2.60", "guest_moves_Å": 1.8, "film's_largest_move_Å": 0.5}, {"top_eV": 0.45, "neighbours_at_the_top_Å": "F 2.25, O 2.32, F 2.46, O 2.60", "next_site_eV": 0.35, "neighbours_there_Å": "F 2.18, O 2.19", "guest_moves_Å": 1.9, "film's_largest_move_Å": 0.8}, {"top_eV": 0.45, "neighbours_at_the_top_Å": "F 2.11, F 2.31, O 2.41", "next_site_eV": 0.19, "neighbours_there_Å": "F 2.08, O 2.09", "guest_moves_Å": 2.4, "film's_largest_move_Å": 0.7, "lesser_sites_passed": 2}, {"top_eV": 0.35, "top_is": "a site with next to no barrier beside it", "neighbours_at_the_top_Å": "O 2.31, F 2.50, O 2.56, O 2.61", "next_site_eV": 0.2, "neighbours_there_Å": "F 2.08, O 2.12, O 2.50", "guest_moves_Å": 3.1, "film's_largest_move_Å": 0.4, "lesser_sites_passed": 4}, {"top_eV": 0.51, "neighbours_at_the_top_Å": "F 2.10, O 2.27, O 2.31, F 2.49", "next_site_eV": 0.19, "neighbours_there_Å": "F 2.18, F 2.22, O 2.38, F 2.51", "guest_moves_Å": 3.6, "film's_largest_move_Å": 0.2, "lesser_sites_passed": 1}], "film's_bonds_changed_at_the_end": "none", "lasting_change_in_the_film_eV": 0.0}}}, "run_times": ["further relaxations at one charge, in r²SCAN at the searches' cutoff, in our DFT code, 3 runs (113 atoms): 152 to 171 s each on one H100.", "a stretch of the search for hops, in r²SCAN at the searches' cutoff, in our DFT code, 3 runs (113 atoms): 990 to 1,403 s each on one H100.", "single points in r²SCAN, with the search for lower states, in our DFT code, 9 runs (112 to 113 atoms): 129 to 800 s each on 8 vCPUs (AMD EPYC 9755).", "single points in r²SCAN, then r²SCAN+rVV10, then PBEsol, with the search for lower states, in our DFT code, 9 runs (113 atoms): 216 to 297 s each on 8 vCPUs (AMD EPYC 9755).", "single points in HSE06, then DD-PBE0, with the search for lower states, in our DFT code, 9 runs (113 atoms): 30 to 46 s each on one H100.", "relaxations of the film with the guest taken out, in r²SCAN at the searches' cutoff, in our DFT code, 3 runs (112 atoms): 125 to 192 s each on 4 vCPUs (AMD EPYC 9755)."]}